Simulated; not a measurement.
{"material": "amorphous Hf₉₀Al₁₀ oxynitride with 50% N", "nominal_atomic_percent": {"Al": 3.91, "Hf": 35.16, "N": 30.47, "O": 30.47}, "how_its_cells_were_made": "The learned potential PET-MAD-S 1.6 cooled 6 melts of about 98 atoms (starting temperature 4300 to 4500 K) at 95 to 99 K/ps, with its pressure corrected to DFT's, to 45% of their starting temperature, and then to 300 K in a few ps. VASP, in r²SCAN+rVV10 without spin, then relaxed each glass's atoms and volume at 0 K. Springs kept the hot anions from pairing. So fast a quench leaves more disorder than a real glass has, and the composition may really crystallise or unmix.", "cell": "Number 3 of 6. One cell's values scatter about the glass's.", "atoms_in_the_cell": {"Al": 4, "Hf": 35, "N": 30, "O": 31}, "structure": {"method": "A learned potential's quench, last relaxed in r²SCAN+rVV10 by our DFT code.", "cubic_cell_side_angstrom": 10.82, "positions_angstrom": {"Al": [[9.52, 1.32, 10.74], [1.38, 10.78, 3.49], [9.85, 5.6, 7.25], [2.81, 4.06, 0.77]], "Hf": [[5.17, 6.86, 1.08], [9.7, 10.59, 4.95], [2.35, 6.69, 6.97], [10.6, 4.42, 9.88], [8.66, 7.03, 10.22], [1.99, 1.45, 9.5], [10.56, 2.47, 7.02], [6.42, 0.94, 5.46], [4.88, 3.77, 3.02], [7.28, 10.39, 0.56], [8.68, 9.98, 8.01], [7.27, 1.87, 2.68], [4.93, 6.68, 4.7], [2.61, 1.54, 5.61], [2.1, 8.25, 2.74], [8.09, 5.27, 4.47], [4.03, 9.52, 5.72], [1.41, 9.73, 8.1], [1.76, 4.69, 4.8], [0.32, 9.37, 0.19], [7.11, 3.75, 8.46], [7.21, 8.66, 5.5], [8.07, 7.82, 2.55], [2.34, 6.76, 10.55], [4.83, 9.91, 2.85], [7.8, 4.4, 0.96], [4.91, 3.67, 6.07], [0.19, 5.73, 2.1], [4.91, 1.83, 0.44], [3.89, 9.64, 10.38], [3.97, 4.39, 8.96], [5.44, 0.88, 8.24], [6.05, 7.03, 8.27], [10.47, 7.54, 5.0], [10.12, 2.81, 3.68]], "N": [[2.51, 5.81, 8.72], [1.25, 4.87, 0.39], [5.96, 9.97, 4.53], [2.31, 8.72, 6.66], [9.5, 6.53, 3.46], [0.78, 4.01, 3.13], [7.25, 6.42, 1.06], [6.95, 7.13, 4.11], [5.45, 7.87, 6.5], [5.82, 2.4, 4.22], [0.41, 0.64, 10.4], [8.65, 0.92, 1.48], [5.68, 10.73, 10.05], [5.61, 5.0, 7.77], [2.01, 8.76, 9.82], [3.7, 8.39, 1.31], [9.3, 8.9, 6.2], [0.91, 7.48, 1.18], [4.4, 0.76, 6.32], [3.5, 5.55, 5.74], [3.09, 0.01, 4.1], [3.85, 8.26, 4.02], [5.87, 0.58, 1.81], [3.98, 5.42, 0.17], [6.86, 10.51, 7.19], [6.16, 3.29, 1.5], [8.48, 3.83, 2.82], [5.8, 2.68, 9.52], [0.39, 1.13, 4.44], [0.54, 6.03, 6.23]], "O": [[9.59, 5.54, 0.57], [6.54, 2.52, 6.93], [1.39, 0.93, 7.35], [8.3, 1.16, 4.43], [4.97, 7.73, 9.77], [1.4, 6.58, 3.72], [10.42, 9.2, 8.94], [9.01, 8.7, 0.62], [6.38, 8.83, 1.7], [0.71, 2.97, 8.81], [1.24, 10.03, 1.92], [8.54, 6.16, 6.25], [6.07, 4.82, 4.8], [4.66, 5.82, 2.79], [8.59, 9.34, 3.74], [9.57, 0.72, 6.89], [10.13, 6.2, 8.93], [9.12, 3.11, 10.52], [3.29, 10.79, 8.68], [3.5, 2.93, 1.89], [3.24, 0.56, 0.36], [3.14, 2.96, 10.22], [7.51, 5.48, 9.49], [1.27, 3.2, 6.03], [9.35, 3.96, 7.91], [3.37, 3.24, 4.63], [9.54, 3.64, 5.37], [0.55, 9.2, 4.21], [8.46, 0.3, 9.71], [7.73, 8.12, 8.75], [3.61, 2.99, 7.51]]}}, "density": {"method": "The volume that VASP's r²SCAN+rVV10 gave after the learned potential's quench.", "known_error": "It was 4% from the measured density (root mean square) in 45 oxide glasses and dense films.", "g_per_cm3": 9.53}, "thermal_conductivity": {"method": "Calculated by the harmonic theory of Allen and Feldman, in r²SCAN+rVV10 without spin, by our plane-wave PAW DFT code. That relaxed the cell's atoms again at its volume, to 0.003 eV/Å, and found its force constants by perturbation theory, at 500 eV and Γ. They were interpolated to 4×4×4 wavevectors, with the long-ranged forces of the Born charges. A mode's diffusivity sums its couplings to the others by the heat flux, and we gave that sum's delta function a Gaussian's standard deviation of 1.1 meV, which is four spacings of the lower half of the modes. The modes have Bose–Einstein statistics, and the structure is frozen at every temperature. Anharmonicity, the long free paths of sound waves, any electrons' heat and a film's interfaces are left out.", "known_error": "It usually reads low, and it failed its check on films. For about 55 bulk oxide glasses at room temperature, it gave a median 0.8 of the measured value, and 0.65 to 1.1 for eight in ten. About a quarter of those were measured as diffusivities, which we multiplied by our own heat capacities. For 19 oxide and nitride films the median was 0.8 too, but that range was 0.5 to 1.6, and it predicted the changes between one laboratory's films no better than assuming none. In–Zn and In–Ga–Zn oxides read 0.45 to 0.75, and no oxide of Hf or Zr could be checked. Other temperatures are nearly unchecked, and the cold values can be much lower still, as Si₃N₄'s was at 100 K.", "at_300_k_w_per_m_k": 0.803, "along_x_y_and_z_at_300_k_w_per_m_k": [0.722, 0.827, 0.86], "by_temperature_w_per_m_k": {"100 K": 0.404, "150 K": 0.545, "200 K": 0.656, "250 K": 0.741, "300 K": 0.803, "400 K": 0.882, "500 K": 0.927, "600 K": 0.955}}, "dielectric_response": {"method": "Perturbation theory in r²SCAN+rVV10 by our DFT code, on a shifted 2×2×2 mesh, with the ions' part from the harmonic modes at Γ. One soft mode can dominate that part in a cell.", "known_error": "These weren't themselves checked against measurements. In 356 oxide cells both constants were a median 2% above those of a method in VASP, whose static constant erred by about 25% against measured oxides. That one was 1.6 to 1.8 times too high for five of nine films with much La or Zr, and only 0.4 to 0.6 of the four highest measured constants, those of Nb₂O₅, SrTa₂O₆, LaLuO₃ and a bismuth borate.", "electronic_dielectric_constant": 5.85, "static_dielectric_constant": 28.7, "mean_born_charges_e": {"Al": 2.91, "Hf": 4.86, "N": -3.31, "O": -2.67}}, "run_times": ["r²SCAN+rVV10 relaxation, perturbation theory with a field and Allen–Feldman sums in our DFT code (100 atoms): 1,123 s on 16 vCPUs (AMD EPYC)."]}